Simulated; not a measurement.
{"formula": "Rb2Zn3(SeO3)4", "space_group": "P2_1/c", "property": "the band gap in LAK, TASK, mTASK or HLE17, semilocal stand-ins for a hybrid", "method": {"name": "a meta-GGA made for gaps, starting from the crystal as relaxed in r²SCAN", "program": "VASP 6.6.1", "settings": {"functional": "HLE17"}, "run_in": "HLE17", "in_general": "Each meta-GGA is self-consistent on the ground state's structure and magnetic order, without spin–orbit coupling. Against measured gaps, our mean signed errors for s–p semiconductors and for insulators over 4.5 eV were: TASK +0.1 and −0.5 eV, mTASK +0.4 and +0.5, LAK −0.2 and −2.4, HLE17 −0.3 and −1.7, and r²SCAN −0.6 and −2.5. All were low for oxides with empty d shells, and TASK averaged −0.7 in oxides and fluorides. VASP gives the levels, and our own scripts find the band edges. Any check in GPAW calls Libxc through a wrapper of our own for LAK and HLE17, and makes some of its PAW files afresh.", "caveats": ["HLE17's authors scaled its exchange and correlation empirically, partly to match semiconductors' measured band gaps, and this crystal may have been among those used."]}, "structure": {"cell": {"a": 14.11, "b": 7.082, "c": 14.855, "beta": 94.82}, "sites": [["Rb", "4e", 0.0032, 0.1271, 0.3352], ["Rb", "4e", 0.4953, 0.6605, 0.1717], ["Zn", "4e", 0.1043, 0.1572, 0.0776], ["Zn", "4e", 0.2591, 0.1081, 0.7727], ["Zn", "4e", 0.3864, 0.118, 0.0799], ["Se", "4e", 0.1193, 0.6083, 0.404], ["Se", "4e", 0.2457, 0.5569, 0.7257], ["Se", "4e", 0.255, 0.0119, 0.5581], ["Se", "4e", 0.3841, 0.6705, 0.4064], ["O", "4e", 0.016, 0.7222, 0.3705], ["O", "4e", 0.0781, 0.0909, 0.9501], ["O", "4e", 0.1432, 0.0788, 0.5779], ["O", "4e", 0.1464, 0.532, 0.3008], ["O", "4e", 0.1752, 0.5602, 0.6268], ["O", "4e", 0.2057, 0.1396, 0.2767], ["O", "4e", 0.3005, 0.2109, 0.5146], ["O", "4e", 0.3104, 0.4956, 0.1647], ["O", "4e", 0.3547, 0.0142, 0.1972], ["O", "4e", 0.3715, 0.0458, 0.8566], ["O", "4e", 0.4067, 0.6196, 0.5176], ["O", "4e", 0.4927, 0.7427, 0.3773]], "relaxed_in": "r²SCAN", "starting_structure": "a measured one from the Crystallography Open Database"}, "values": {"band_gap_in_HLE17_in_eV": 5.03, "excess_of_the_least_direct_gap_over_the_band_gap_in_HLE17_in_eV": 0.02}, "notes_on_the_results": {"notes": ["Band gap in HLE17, by VASP, on the structure that r²SCAN gave: 5.03 eV, indirect, from Γ to the zone-boundary point k = (0.5, 0, 0). At their nearest, the two edges' k-points lie 0.22 Å⁻¹ apart. The least direct gap is 5.04 eV, at Γ. Here k is in the reciprocal axes of the conventional cell.", "Band gap in r²SCAN itself, by our DFT code in the ground state: 4.60 eV, indirect, from Γ to a point near k = (0.44, 0.32, 0.04)."]}, "run_times": {"this_calculation": ["VASP, HLE17 ground state and band-edge search (84 atoms, 8 k-points): 2.5 h on 60 vCPUs (AMD EPYC)."]}}